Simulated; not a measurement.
{"formula": "TiRuP", "space_group": "Pnma", "property": "Bader charges", "method": {"name": "r²SCAN, with Bader's analysis of the density", "program": "our DFT code", "known_error": "In our tests on over 100 crystals, our DFT code's and VASP's mean charges of an element differed by 0.01 e in the median, and by about 0.3 e at most, in perchlorates, where our DFT code's match a calculation with all the electrons."}, "notes": ["A Bader charge is not an oxidation state: in a salt it's usually smaller, and in an alloy it also counts how the atoms share the space.", "Our own script averages the atoms' charges, and gives any maximum of the density on a bond between two like atoms of a non-metal or metalloid to those atoms.", "Electrons between the atoms, as in an electride, count as an atom's unless the density has a maximum there."], "structure": {"cell": {"a": 6.168, "b": 3.755, "c": 7.092}, "sites": [["Ti", "4c", 0.0255, 0.25, 0.1783], ["Ru", "4c", 0.1547, 0.25, 0.5599], ["P", "4c", 0.2701, 0.25, 0.8747]], "relaxed_in": "r²SCAN", "starting_structure": "a calculated one from the Alexandria database"}, "values": {"mean_charges_e": {"Ti": 1.47, "Ru": -0.53, "P": -0.94}, "mean_basin_volumes_Å3": {"Ti": 9.7, "Ru": 16.1, "P": 15.3}}, "ground_state": {"method": "r²SCAN", "program": "our DFT code", "energy_above_hull_meV_per_atom": 0, "magnetic_order": "none"}, "run_times": {"this_property": ["Our DFT code, r²SCAN single point with Bader charges (12 atoms, 540 k-points): 48 s on 4 vCPUs (AMD EPYC)."]}}